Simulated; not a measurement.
{"formula": "Sr2ZnP2", "space_group": "Ibam", "property": "point defect", "of": {"defect": "La on Sr's site"}, "method": {"name": "r²SCAN+rVV10 supercell at one k-point, searched from several starting structures in PBEsol, corrected for its size, and set against HSE06's band edges", "program": "VASP 6.6.1, with our DFT code for the band edges and the permittivity, and pydefect 0.10.1 for the correction"}, "notes": ["Charges from +1 to −1 were calculated, in a supercell of 50 atoms whose images lie 11.6 Å apart. There, at one mean-value k-point, away from Γ, VASP relaxed ten defect structures with PBEsol, and then, with r²SCAN+rVV10, the best at each charge that the defect held. A relaxation stops, often at its first step in the second functional, once it is predicted to gain under 4 meV more in the first or 8 meV in the second, and that gain is counted. One that runs out of steps may have up to 50 meV left. The size correction (after Kumagai and Oba) uses a static permittivity of 14 to 21 by axis.", "Only the nearest neighbours are listed, so longer bonds may be left out."], "caution": "Some of these results are doubtful; see the notes after them.", "values": {"host_band_gap_eV": 1.4, "stable_charges": [1, 0], "transition_levels": [{"charges": "+1/0", "above_valence_band_eV": 1.37, "below_conduction_band_eV": 0.03, "kind": "shallow donor"}], "formation_energy_with_fermi_level_at_valence_band_top_eV": {"+1": -0.32, "0": 1.05}, "formation_energy_with_fermi_level_in_mid_gap_eV": 0.38, "growth_for_these_energies": {"favours_the_defect": "most", "chemical_potentials_from_elements_at_0_K_eV": {"La": -2.43, "Sr": -1.55}, "in_equilibrium_with": ["solid Sr₄Zn₅₁ from the Materials Project", "solid SrZn₂P₂ from the Materials Project", "solid LaP from the Materials Project"]}}, "structure": {"cell": {"a": 6.443, "b": 12.456, "c": 6.173}, "sites": [["Sr", "8j", 0.1912, 0.3594, 0], ["Zn", "4a", 0, 0, 0.25], ["P", "8j", 0.2089, 0.1109, 0]], "relaxed_in": "r²SCAN+rVV10", "starting_structure": "a calculated one from the Open Quantum Materials Database"}, "ground_state": {"method": "r²SCAN+rVV10", "program": "our DFT code", "energy_above_hull_meV_per_atom": 0, "magnetic_order": "none"}, "notes_on_the_results": {"notes": ["Aligned by the mean electrostatic potential, HSE06's valence-band top lies 0.27 eV below r²SCAN+rVV10's, and its conduction-band bottom 0.14 eV above r²SCAN+rVV10's, whose gap is 0.99 eV with the supercell's settings. Unless it is said below, a deep level stays put while those edges move, so its depth changes by that edge's shift.", "The level (+1/0) is shallow: no deeper state of its electron was found by a search that began in PBEsol, and a hydrogen-like model with a calculated band mass of 0.61 free-electron masses binds it by roughly 0.028 eV.", "At a charge of +1, it has 6 P at 3.04 to 3.20 Å, 2 Zn at 3.05 Å and 6 Sr at 4.02 to 4.30 Å, where Sr had 2 Zn at 3.07 Å, 6 P at 3.10 to 3.36 Å and 6 Sr at 3.95 to 4.22 Å.", "Where La has a partly filled d or f shell, its levels are less sure, since r²SCAN misplaces such a shell. At a charge of −1 the extra electrons spread widely from each of the search's usual starting structures that settled in PBEsol, whose conduction band lies too low. So four distorted starting structures were relaxed again at a k-point where that band lies 0.49 eV higher. None gave a settled structure with those electrons localised in the gap. A DX centre isn't ruled out.", "With the Fermi level less than 0.32 eV above the valence-band top its energy is below zero, so it would form until it had pushed the Fermi level back.", "The remaining notes are on the crystal's structure and ground state.", "At its size, the gap in r²SCAN+rVV10 is typically 20 to 40% too narrow, by our tests, and can be under half the real one."], "on_the_method": {"known_error": "Twenty donors' levels were 0.15 eV from measured ones on average, but the seven deeper than 0.1 eV were 0.4 off and the worst 1.4; formation energies were 0.5 eV off for Schottky and Frenkel pairs, nearly all in halides, and a like calculation of neutral oxygen vacancies was 0.8 eV off."}}, "run_times": {"this_property": ["Our DFT code, r²SCAN single point, 2 runs (10 atoms): 10 s (36 k-points) and 14 s (147 k-points) on 4 vCPUs (AMD EPYC).", "Our DFT code, r²SCAN single point with band energies, 2 runs (10 atoms, 36 k-points): 8 s (bands at 8 k-points) and 21 s (bands at 63 k-points) on 4 vCPUs (AMD EPYC).", "Our DFT code, HSE06 single point with band energies (10 atoms, 75 k-points, bands at 1 k-point): 2.1 min on 16 vCPUs (Intel Xeon).", "Our DFT code, r²SCAN single point with band energies (10 atoms, 75 k-points, bands at 4 k-points): 10 s on 4 vCPUs (Intel Xeon).", "Our DFT code, r²SCAN DFPT Γ-point phonons, permittivity and Born charges with their ground state (10 atoms, 96 k-points, further k-points of its own for the field's response): 40 s on 16 vCPUs (Intel Xeon).", "pydefect, finite-size charge corrections, 9 runs: 1 s each on 4 vCPUs (AMD EPYC), summing to 9 s.", "Its runs, timed or not, include those on the perfect crystal, and any on an element, but not those behind its hull of competing phases."]}}